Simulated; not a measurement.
{"formula": "NbRuRhPd", "space_group": "Pmmm", "property": "Mössbauer parameters", "of": {"nucleus": "99Ru"}, "method": {"name": "r²SCAN", "program": "dft", "known_error": "In our tests its isomer shifts missed 11 measured ones by 0.06 mm/s on average, of a range of 1.9."}, "notes": ["The parameters are for atoms at rest. Velocities are for the γ ray of 89.4 keV. The coupling is eQVzz, for the excited level's tabulated quadrupole moment Q of +231 mb (Stone, IAEA, INDC(NDS)-0833, 2021).", "The isomer shift is against Ru metal, from the density at the nucleus by a straight line that is fitted to the measured shifts of 11 sites. Four of those are complex ions, which we calculated in salts of our own choice. We haven't compared this nucleus's calculated couplings with measured ones."], "structure": {"cell": {"a": 3.776, "b": 3.893, "c": 3.992}, "sites": [["Nb", "1a", 0, 0, 0], ["Ru", "1f", 0.5, 0.5, 0], ["Rh", "1d", 0.5, 0, 0.5], ["Pd", "1g", 0, 0.5, 0.5]], "relaxed_in": "r²SCAN", "starting_structure": "a calculated one from the Alexandria database"}, "values": {"sites": {"Ru": {"isomer_shift_mm_per_s": -0.1, "quadrupole_coupling_mm_per_s": -0.32, "Vzz_1e21_V_per_m2": -4.13, "asymmetry": 0.44, "Vzz_axis": "along c"}}}, "ground_state": {"method": "r²SCAN", "program": "dft", "energy_above_hull_meV_per_atom": 53, "magnetic_order": "none"}, "notes_on_the_results": {"notes": ["By Löwdin's projections, Ru's d orbitals hold 7.33 electrons, and dxy + dx²−y² − (dxz + dyz)/2 − dz² is +0.04, with z along the axis of Vzz. These counts move charge from anions to cations, so they compare only between sites with like neighbours, and to about 0.03 electron. A positive imbalance makes Vzz more positive, but uneven p orbitals, which aren't counted, often outweigh it."]}, "run_times": {"this_property": ["r²SCAN single point with electric field gradients, 2 runs (4 atoms): 18 s (6,720 k-points) and 31 s (16,800 k-points) on 16 vCPUs (AMD EPYC).", "r²SCAN single point (4 atoms, 3,456 k-points): 40 s on 4 vCPUs (AMD EPYC).", "Together these used 16 vCPU-minutes."]}}